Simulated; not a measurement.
{"material": "amorphous Be₀.₇Si₀.₃O₁.₃ on GaN", "family": "amorphous insulators on GaN and silicon carbide", "design": {"channel": "GaN", "host": "Be", "guest": "Si", "share": 0.3, "nitrogen": 0}, "what": "one cell of amorphous Be₀.₇Si₀.₃O₁.₃", "formula": "Be42O78Si18", "method": "Quenched from the melt with the learned potential PET-MAD, which also gave the vibrations, and relaxed with its cell in r²SCAN (our DFT code). The gap with vibrations is from one snapshot, so its difference from the gap at rest is noisy. A gap is at Γ. It passes over one filled level for every 20 anions, and up to as many empty ones that are spread over fewer than ten atoms. The optical permittivity is from r²SCAN in VASP.", "check_against_measurements": {"summary": "Barriers for holes were compared with 18 photoemission values from three groups, mostly of simple oxides on GaN. A change of insulator within one group's values was 0.63 eV off, against 1.03 eV for predicting no change, but among the metal oxides alone it was hardly better than predicting no change. Barriers for electrons failed the same check (1.6 eV off, no better than no change), and oxynitrides, the interface's own dipole and the other properties are unchecked.", "properties": {"barrier for holes": {"bar": "missed, with an error in a change of 0.63 eV, where 0.5 was allowed and predicting no change gives 1.03", "least_change_taken_as_resolved": "0.65 eV"}}, "failed": {"barrier for electrons": "an error in a change of 1.63 eV, against a bar of 0.50 and 1.60 for predicting no change"}}, "known_limit": "Against 12 measured cases on GaN and SiC, ten of this method's conduction edges were within about 0.8 eV, as often high as low. MgO's was about 3 eV too low, and that of an oxide of Al and Ti 1.5 eV too high. So a change in the barrier for electrons between insulators was no better than predicting none.", "caveats": ["By our own rule, a cell is partly crystallised if its cations' strongest Bragg peak is over half a perfect crystal's. Glassy ones have 0.15 to 0.4 of it, and some lie between.", "The hybrid's gaps of these glasses can miss those of real films by about 2 eV either way. Silica's is 9.9 eV against a measured 8.9 (Afanas'ev and Stesmans, 2000), and MgO's barriers on GaN are 2.3 eV for holes and 0.1 for electrons, against a measured 1.2 and 2.8 (Supardan and colleagues, 2019)."], "quench_ps": 14.7, "partly_crystallised": false, "density_g_cm3": 2.288, "optical_permittivity_zz": 2.393, "gap_ev": {"r2scan": 5.444, "hse06": 6.587, "dielectric_dependent_pbe0": 9.034, "dielectric_dependent_pbe0_with_vibrations": 8.428}, "cations": {"Be": {"anions_around": 3.31, "median_bond_angstrom": 1.579}, "Si": {"anions_around": 4.0, "median_bond_angstrom": 1.632}}, "largest_force_left_ev_angstrom": 0.021, "structure_from_learned_potential": {"lattice_angstrom": [[11.52, 0.0, 0.0], [0.0, 11.52, 0.0], [0.0, 0.0, 11.52]], "sites_fractional": [["O", 0.4431, 0.0631, 0.7491], ["Si", 0.1511, 0.6135, 0.7823], ["O", 0.0698, 0.7806, 0.4216], ["Be", 0.7599, 0.3573, 0.17], ["O", 0.4779, 0.6771, 0.4871], ["O", 0.4207, 0.3851, 0.2049], ["O", 0.3683, 0.0997, 0.3713], ["O", 0.9826, 0.0488, 0.0886], ["O", 0.8301, 0.284, 0.902], ["O", 0.9549, 0.712, 0.6076], ["Si", 0.2579, 0.6254, 0.2083], ["O", 0.2281, 0.7312, 0.7768], ["Si", 0.4913, 0.6411, 0.3531], ["Be", 0.1762, 0.171, 0.3057], ["Be", 0.1532, 0.2205, 0.8449], ["Si", 0.4873, 0.3384, 0.903], ["O", 0.6056, 0.6731, 0.8592], ["Be", 0.9684, 0.326, 0.9273], ["O", 0.9576, 0.5804, 0.4214], ["Be", 0.7469, 0.6364, 0.8622], ["O", 0.987, 0.8825, 0.7575], ["Be", 0.2402, 0.8548, 0.7259], ["Be", 0.1427, 0.3508, 0.4386], ["O", 0.152, 0.1241, 0.9489], ["Be", 0.0153, 0.3104, 0.6854], ["Si", 0.9966, 0.0565, 0.4429], ["Be", 0.2566, 0.0186, 0.4424], ["O", 0.7915, 0.5221, 0.5924], ["Be", 0.4299, 0.0562, 0.2487], ["O", 0.0521, 0.2987, 0.8154], ["Be", 0.0871, 0.57, 0.9811], ["Be", 0.0227, 0.8587, 0.3238], ["O", 0.2906, 0.5405, 0.1005], ["O", 0.3604, 0.6157, 0.3044], ["O", 0.3914, 0.6312, 0.9091], ["O", 0.8299, 0.384, 0.4399], ["Be", 0.866, 0.5098, 0.4797], ["O", 0.9831, 0.0291, 0.5817], ["Si", 0.2151, 0.9923, 0.934], ["Si", 0.788, 0.1529, 0.8624], ["O", 0.891, 0.3543, 0.662], ["O", 0.6548, 0.7159, 0.6376], ["Be", 0.7112, 0.2271, 0.2968], ["O", 0.4581, 0.1313, 0.1508], ["O", 0.8371, 0.2711, 0.2444], ["O", 0.1625, 0.1563, 0.1789], ["O", 0.188, 0.5354, 0.8935], ["O", 0.776, 0.4998, 0.8286], ["O", 0.2557, 0.6926, 0.525], ["O", 0.6431, 0.3302, 0.2319], ["Be", 0.7415, 0.8026, 0.6849], ["Be", 0.5613, 0.3848, 0.6688], ["O", 0.9483, 0.9609, 0.3569], ["O", 0.4914, 0.3028, 0.3983], ["Be", 0.0657, 0.5193, 0.3607], ["Be", 0.7405, 0.3955, 0.9175], ["Be", 0.4597, 0.5746, 0.5931], ["O", 0.1348, 0.0812, 0.4023], ["Be", 0.8677, 0.0, 0.0383], ["Be", 0.7822, 0.3613, 0.5705], ["Be", 0.3491, 0.9997, 0.6675], ["O", 0.8895, 0.8699, 0.0467], ["O", 0.0521, 0.8238, 0.1965], ["O", 0.0217, 0.6565, 0.8155], ["Si", 0.9066, 0.9831, 0.6927], ["O", 0.2605, 0.2115, 0.7597], ["O", 0.1437, 0.9057, 0.0182], ["O", 0.9782, 0.4921, 0.9852], ["Be", 0.4197, 0.12, 0.03], ["Be", 0.5634, 0.6621, 0.724], ["O", 0.9365, 0.1822, 0.427], ["O", 0.1218, 0.2778, 0.5834], ["O", 0.1072, 0.6766, 0.0553], ["Be", 0.3622, 0.7145, 0.7985], ["Be", 0.4018, 0.1936, 0.7885], ["O", 0.6768, 0.1719, 0.4036], ["Be", 0.0146, 0.911, 0.0945], ["Be", 0.0386, 0.6791, 0.1766], ["O", 0.3486, 0.009, 0.9772], ["O", 0.3624, 0.4913, 0.5632], ["O", 0.2413, 0.2794, 0.3667], ["O", 0.159, 0.5395, 0.6657], ["O", 0.7952, 0.6543, 0.9894], ["O", 0.5667, 0.994, 0.9184], ["Si", 0.4973, 0.7205, 0.9361], ["Si", 0.238, 0.2027, 0.6191], ["O", 0.268, 0.8885, 0.3909], ["Be", 0.6517, 0.9952, 0.0186], ["O", 0.511, 0.7505, 0.0697], ["Be", 0.854, 0.7473, 0.0671], ["Be", 0.1969, 0.7881, 0.4486], ["O", 0.5726, 0.5219, 0.6557], ["Si", 0.9133, 0.3009, 0.3609], ["Si", 0.3664, 0.2355, 0.417], ["Si", 0.5282, 0.3896, 0.287], ["O", 0.4748, 0.3259, 0.7601], ["Be", 0.9899, 0.6953, 0.4847], ["O", 0.1661, 0.4846, 0.4517], ["O", 0.2693, 0.7662, 0.1799], ["Be", 0.6805, 0.5899, 0.6095], ["Be", 0.161, 0.7941, 0.0967], ["O", 0.4376, 0.2059, 0.9254], ["Be", 0.6153, 0.2503, 0.4814], ["Si", 0.0728, 0.1573, 0.0747], ["Be", 0.3117, 0.5355, 0.9569], ["O", 0.8123, 0.7349, 0.7839], ["O", 0.3369, 0.8705, 0.6337], ["O", 0.7677, 0.0686, 0.9836], ["O", 0.7826, 0.4435, 0.077], ["O", 0.355, 0.2517, 0.556], ["Be", 0.3815, 0.7511, 0.5784], ["O", 0.2208, 0.9625, 0.7986], ["Si", 0.8692, 0.5493, 0.0527], ["O", 0.3846, 0.4146, 0.9674], ["Be", 0.8345, 0.4668, 0.7146], ["O", 0.6498, 0.3224, 0.586], ["O", 0.0149, 0.275, 0.0409], ["O", 0.6123, 0.3727, 0.9428], ["O", 0.67, 0.1535, 0.7912], ["O", 0.8921, 0.089, 0.788], ["Si", 0.5431, 0.8375, 0.178], ["O", 0.9073, 0.6433, 0.1554], ["Be", 0.3188, 0.857, 0.2721], ["O", 0.562, 0.7418, 0.2821], ["O", 0.2569, 0.065, 0.5832], ["O", 0.5612, 0.5171, 0.3391], ["Be", 0.3684, 0.4308, 0.1001], ["O", 0.127, 0.5977, 0.2588], ["O", 0.4336, 0.9163, 0.2311], ["Be", 0.5711, 0.0716, 0.808], ["Si", 0.9448, 0.7484, 0.7393], ["O", 0.4302, 0.6771, 0.6885], ["O", 0.643, 0.9213, 0.1309], ["Be", 0.4426, 0.955, 0.8897], ["Si", 0.2404, 0.5519, 0.5489], ["O", 0.7855, 0.9237, 0.6591], ["O", 0.0349, 0.3693, 0.3452], ["O", 0.4328, 0.824, 0.8606]]}, "structure_after_r2scan": {"lattice_angstrom": [[11.65, -0.095, 0.326], [-0.095, 11.516, -0.209], [0.326, -0.209, 11.548]], "sites_fractional": [["O", 0.4556, 0.0744, 0.7292], ["Si", 0.1498, 0.6164, 0.778], ["O", 0.0736, 0.786, 0.4238], ["Be", 0.7603, 0.3578, 0.177], ["O", 0.4787, 0.6788, 0.4798], ["O", 0.4349, 0.3924, 0.1766], ["O", 0.3646, 0.1011, 0.3661], ["O", 0.971, 0.0509, 0.0906], ["O", 0.8246, 0.2845, 0.9177], ["O", 0.9542, 0.7184, 0.6123], ["Si", 0.2562, 0.6329, 0.2031], ["O", 0.2351, 0.7293, 0.7734], ["Si", 0.4879, 0.6448, 0.3434], ["Be", 0.1749, 0.1582, 0.3058], ["Be", 0.1546, 0.2205, 0.8515], ["Si", 0.4849, 0.3381, 0.8985], ["O", 0.6037, 0.6677, 0.855], ["Be", 0.9663, 0.3279, 0.9443], ["O", 0.9583, 0.5866, 0.426], ["Be", 0.7446, 0.6358, 0.8695], ["O", 0.9814, 0.8911, 0.7608], ["Be", 0.2545, 0.8557, 0.7281], ["Be", 0.1556, 0.3739, 0.3771], ["O", 0.1485, 0.1257, 0.9547], ["Be", 0.0146, 0.2938, 0.7069], ["Si", 0.0013, 0.0585, 0.4441], ["Be", 0.2622, 0.0162, 0.4438], ["O", 0.8026, 0.5159, 0.6091], ["Be", 0.4292, 0.0578, 0.2424], ["O", 0.0521, 0.2961, 0.8352], ["Be", 0.0823, 0.5701, 0.9793], ["Be", 0.0243, 0.8593, 0.3283], ["O", 0.2859, 0.5421, 0.0954], ["O", 0.3575, 0.6279, 0.2952], ["O", 0.388, 0.6231, 0.9018], ["O", 0.8515, 0.3799, 0.455], ["Be", 0.8785, 0.5085, 0.4936], ["O", 0.9742, 0.0333, 0.5802], ["Si", 0.2107, 0.9943, 0.9376], ["Si", 0.7852, 0.1542, 0.8696], ["O", 0.8992, 0.3518, 0.6801], ["O", 0.6659, 0.7081, 0.637], ["Be", 0.7085, 0.2335, 0.3061], ["O", 0.4575, 0.1311, 0.1446], ["O", 0.8351, 0.2794, 0.253], ["O", 0.147, 0.1491, 0.1831], ["O", 0.1821, 0.537, 0.8853], ["O", 0.7755, 0.499, 0.8411], ["O", 0.2558, 0.6968, 0.5243], ["O", 0.6426, 0.3244, 0.2363], ["Be", 0.7476, 0.7969, 0.6902], ["Be", 0.5712, 0.3802, 0.6667], ["O", 0.9495, 0.9613, 0.3611], ["O", 0.4695, 0.3151, 0.3806], ["Be", 0.0634, 0.5335, 0.3554], ["Be", 0.734, 0.3944, 0.9242], ["Be", 0.4627, 0.5701, 0.5833], ["O", 0.1415, 0.0733, 0.4071], ["Be", 0.8612, 0.9971, 0.0395], ["Be", 0.8033, 0.3595, 0.5872], ["Be", 0.3696, 0.0018, 0.6542], ["O", 0.8868, 0.8687, 0.0523], ["O", 0.0466, 0.8257, 0.1982], ["O", 0.023, 0.6656, 0.8148], ["Si", 0.9035, 0.9856, 0.6953], ["O", 0.2648, 0.2076, 0.7645], ["O", 0.1377, 0.9088, 0.0228], ["O", 0.9721, 0.4923, 0.9866], ["Be", 0.42, 0.1219, 0.0255], ["Be", 0.5659, 0.6636, 0.7189], ["O", 0.957, 0.1862, 0.4112], ["O", 0.1068, 0.2407, 0.6163], ["O", 0.1043, 0.6782, 0.0519], ["Be", 0.3643, 0.7079, 0.7964], ["Be", 0.4029, 0.1931, 0.7811], ["O", 0.6766, 0.1632, 0.4052], ["Be", 0.0071, 0.9135, 0.0999], ["Be", 0.0336, 0.6825, 0.1737], ["O", 0.3419, 0.0102, 0.9799], ["O", 0.3587, 0.4963, 0.5515], ["O", 0.2384, 0.2758, 0.3503], ["O", 0.1537, 0.5422, 0.6578], ["O", 0.7882, 0.655, 0.998], ["O", 0.5577, 0.9976, 0.9197], ["Si", 0.4923, 0.7112, 0.9343], ["Si", 0.2322, 0.1916, 0.6268], ["O", 0.2743, 0.8859, 0.3916], ["Be", 0.6464, 0.9949, 0.0125], ["O", 0.5034, 0.7425, 0.068], ["Be", 0.848, 0.7484, 0.0754], ["Be", 0.1995, 0.7897, 0.4503], ["O", 0.5742, 0.5126, 0.6358], ["Si", 0.9245, 0.3043, 0.3553], ["Si", 0.3572, 0.2392, 0.4109], ["Si", 0.5225, 0.3905, 0.2737], ["O", 0.4801, 0.3254, 0.7558], ["Be", 0.9913, 0.703, 0.4885], ["O", 0.1697, 0.4935, 0.4354], ["O", 0.2647, 0.7721, 0.173], ["Be", 0.6891, 0.5802, 0.6108], ["Be", 0.1558, 0.798, 0.0963], ["O", 0.4385, 0.204, 0.9194], ["Be", 0.6596, 0.2157, 0.5171], ["Si", 0.0634, 0.1586, 0.0804], ["Be", 0.3027, 0.53, 0.9477], ["O", 0.812, 0.7349, 0.7916], ["O", 0.3545, 0.8698, 0.6355], ["O", 0.765, 0.0631, 0.9826], ["O", 0.775, 0.4469, 0.0875], ["O", 0.3325, 0.258, 0.5484], ["Be", 0.3896, 0.7491, 0.5753], ["O", 0.2192, 0.9587, 0.8038], ["Si", 0.8612, 0.5515, 0.0559], ["O", 0.374, 0.4109, 0.956], ["Be", 0.8429, 0.465, 0.7302], ["O", 0.6737, 0.31, 0.6043], ["O", 0.0079, 0.2779, 0.0572], ["O", 0.6038, 0.3781, 0.9442], ["O", 0.6703, 0.1545, 0.8021], ["O", 0.8902, 0.0972, 0.7874], ["Si", 0.5409, 0.8355, 0.1713], ["O", 0.9023, 0.6473, 0.1571], ["Be", 0.3188, 0.8574, 0.2678], ["O", 0.5607, 0.7466, 0.2748], ["O", 0.268, 0.0569, 0.5838], ["O", 0.5546, 0.5218, 0.3222], ["Be", 0.3677, 0.4375, 0.0883], ["O", 0.1236, 0.6071, 0.2543], ["O", 0.433, 0.9173, 0.2239], ["Be", 0.5649, 0.0769, 0.81], ["Si", 0.9451, 0.7542, 0.7455], ["O", 0.4374, 0.674, 0.6842], ["O", 0.6408, 0.9166, 0.1183], ["Be", 0.4401, 0.9416, 0.9123], ["Si", 0.2392, 0.5555, 0.5405], ["O", 0.784, 0.9217, 0.6685], ["O", 0.0378, 0.3835, 0.3207], ["O", 0.4324, 0.8168, 0.8668]]}, "run_times": ["r²SCAN and HSE06 on the channel's crystal in our DFT code (4 atoms): 11 s on 16 vCPUs (Intel Xeon).", "melt, quench and vibrations of the glass with PET-MAD, 6 runs (138 atoms): 3,272 to 3,628 s each on 4 vCPUs (AMD EPYC).", "r²SCAN relaxation of the glass in our DFT code, 6 runs (138 atoms): 117 to 315 s each on 16 vCPUs (AMD EPYC).", "levels of the glass in our DFT code, once with HSE06 and twice with dielectric-dependent PBE0, 6 runs (138 atoms): 166 to 280 s each on 16 vCPUs (AMD EPYC, Intel Xeon).", "melt and quench of the insulator on the channel with PET-MAD, 10 runs (315 atoms): 1,705 to 2,707 s each on 16 vCPUs (AMD EPYC).", "r²SCAN relaxation of the stack in our DFT code, 10 runs (405 atoms): 248 to 1,138 s each on 16 vCPUs (AMD EPYC, Intel Xeon)."]}